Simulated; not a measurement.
{"formula": "InAsSe3", "space_group": "Cmc2_1", "property": "point defect", "of": {"defect": "N on Se's site", "site": ["Se", "4a", 0, 0.4164, 0.3236]}, "method": {"name": "r²SCAN+rVV10 supercell at one k-point, searched from several starting structures in PBEsol, corrected for its size, and set against HSE06's band edges", "program": "VASP 6.6.1, with our DFT code for the band edges and the permittivity, and pydefect 0.10.1 for the correction", "known_error": "Twenty-four acceptors' levels were 0.26 eV from measured ones on average, and mostly too deep; formation energies were 0.5 eV off for Schottky and Frenkel pairs, nearly all in halides, and a like calculation of neutral oxygen vacancies was 0.8 eV off."}, "notes": ["N₂ is taken as no richer than at 1000 K and 1 bar, and all else is at 0 K.", "Only the nearest neighbours are listed, so longer bonds may be left out."], "caution": "Some of these results are doubtful; see the notes after them.", "values": {"host_band_gap_eV": 1.22, "stable_charges": [0, -1], "transition_levels": [{"charges": "0/-1", "above_valence_band_eV": 0.01, "below_conduction_band_eV": 1.21, "kind": "shallow acceptor"}], "formation_energy_with_fermi_level_at_valence_band_top_eV": {"+1": 3.81, "0": 3.23, "-1": 3.24}, "formation_energy_with_fermi_level_in_mid_gap_eV": 2.63, "growth_for_these_energies": {"favours_the_defect": "most", "chemical_potentials_from_elements_at_0_K_eV": {"N": -1.03, "Se": -0.23}, "in_equilibrium_with": ["elemental As", "N₂ gas at 1000 K and 1 bar", "solid As₂Se₃ from the Materials Project"]}}, "structure": {"cell": {"a": 3.855, "b": 19.414, "c": 6.598}, "sites": [["In", "4a", 0, 0.162, 0], ["As", "4a", 0, 0.3522, 0.0001], ["Se", "4a", 0, 0.0791, 0.3424], ["Se", "4a", 0, 0.2502, 0.6535], ["Se", "4a", 0, 0.4164, 0.3236]], "relaxed_in": "r²SCAN+rVV10", "starting_structure": "a calculated one from the Alexandria database"}, "ground_state": {"method": "r²SCAN+rVV10", "program": "our DFT code", "energy_above_hull_meV_per_atom": 4, "magnetic_order": "none"}, "notes_on_the_results": {"notes": ["Charges from +1 to −1 were calculated, in a supercell of 50 atoms whose images lie 10.1 Å apart. There, at one mean-value k-point, away from Γ, VASP relaxed eleven defect structures with PBEsol, and then, with r²SCAN+rVV10, the best at each charge that the defect held. A relaxation stops, often at its first step in the second functional, once it is predicted to gain under 4 meV more in the first or 8 meV in the second, and that gain is counted. One that runs out of steps may have up to 50 meV left. The size correction (after Kumagai and Oba) uses a static permittivity of 11 to 65 by axis. Of three sites it is on the one that is lowest at a charge of −1, by 0.03 and 0.68 eV in PBEsol. Its other charges were started only there, and on another site its levels may differ.", "Aligned by the mean electrostatic potential, HSE06's valence-band top lies 0.13 eV below r²SCAN+rVV10's, and its conduction-band bottom 0.14 eV above r²SCAN+rVV10's, whose gap is 0.95 eV with the supercell's settings. Unless it is said below, a deep level stays put while those edges move, so its depth changes by that edge's shift.", "The level (0/−1) is shallow: no deeper state of its hole was found by a search that began in PBEsol, and a hydrogen-like model with a calculated band mass of 0.56 free-electron masses binds it by roughly 0.01 eV. No positive state was found to be stable in the gap (though the crossing (+1/−1) lies only 0.29 eV inside the valence band).", "At a charge of −1, it has 1 As at 1.78 Å and 2 In at 2.21 Å, where Se had 1 As at 2.47 Å and 2 In at 2.72 Å, and lies 0.7 Å off the site.", "At a charge of +1 it or the atoms near it can rearrange, but the best such structure that was found misses being stable by 0.59 eV where it comes nearest: it has 1 As at 1.88 Å, 1 Se at 1.95 Å and 1 In at 2.30 Å, where Se had 1 As at 2.47 Å and 2 In at 2.72 Å (of which 1 In is now 3.70 Å away), and lies 1.0 Å off the site, and one Se atom has moved 1.1 Å towards the defect's site.", "These energies put the crystal 4 meV per atom above its competing phases of other formulas, which is within the functional's error, so it is taken as level with them, which narrows the chemical potentials' range or fixes them.", "The remaining notes are on the crystal's structure and ground state.", "The crystal's relaxation moved far from the starting structure.", "At its size, the gap in r²SCAN+rVV10 is typically 20 to 40% too narrow, by our tests, and can be under half the real one."]}, "run_times": {"this_property": ["Our DFT code, r²SCAN single point, 2 runs (10 atoms): 11 s (36 k-points) and 25 s (144 k-points) on 4 vCPUs (AMD EPYC).", "Our DFT code, r²SCAN single point with band energies, 3 runs (10 atoms, 36 k-points): from 12 s (bands at 35 k-points) to 18 s (bands at 66 k-points) on 4 vCPUs (AMD EPYC), summing to 42 s.", "Our DFT code, HSE06 single point with band energies (10 atoms, 80 k-points, bands at 6 k-points): 5.1 min on 16 vCPUs (Intel Xeon).", "Our DFT code, r²SCAN single point with band energies (10 atoms, 135 k-points, bands at 4 k-points): 14 s on 4 vCPUs (Intel Xeon).", "Our DFT code, r²SCAN DFPT Γ-point phonons, permittivity and Born charges with their ground state (10 atoms, 135 k-points, 600-point k-mesh for the density and further k-points of its own for the field's response): 2.2 min on 16 vCPUs (Intel Xeon).", "pydefect, finite-size charge corrections, 10 runs: 2 to 3 s each on 4 vCPUs (AMD EPYC), summing to 24 s.", "Its runs, timed or not, include those on the perfect crystal, and any on an element, but not those behind its hull of competing phases."]}}